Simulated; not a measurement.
{"material": "amorphous Y₀.₈Ba₀.₂O₁.₄ on 4H-SiC", "family": "amorphous insulators on GaN and silicon carbide", "design": {"channel": "4H-SiC", "host": "Y", "guest": "Ba", "share": 0.2, "nitrogen": 0}, "what": "one periodic stack of partly crystallised Y₀.₈Ba₀.₂O₁.₄ and 4H-SiC(0001), with two interfaces", "formula": "Ba7Y28C120H24O61Si120", "method": "Quenched from the melt with the learned potential PET-MAD, and partly relaxed in r²SCAN with the channel's inner planes held. The barriers use this stack's line-up, HSE06 edges for the channel, and dielectric-dependent PBE0 edges for the vibrating glass. The channel is two mirrored halves, whose backs are capped with hydrogen and face each other across a gap.", "check_against_measurements": {"summary": "Barriers for holes were compared with 18 photoemission values from three groups, mostly of simple oxides on GaN. A change of insulator within one group's values was 0.63 eV off, against 1.03 eV for predicting no change, but among the metal oxides alone it was hardly better than predicting no change. Barriers for electrons failed the same check (1.6 eV off, no better than no change), and oxynitrides, the interface's own dipole and the other properties are unchecked.", "properties": {"barrier for holes": {"bar": "missed, with an error in a change of 0.63 eV, where 0.5 was allowed and predicting no change gives 1.03", "least_change_taken_as_resolved": "0.65 eV"}}, "failed": {"barrier for electrons": "an error in a change of 1.63 eV, against a bar of 0.50 and 1.60 for predicting no change"}}, "known_limit": "Against 12 measured cases on GaN and SiC, ten of this method's conduction edges were within about 0.8 eV, as often high as low. MgO's was about 3 eV too low, and that of an oxide of Al and Ti 1.5 eV too high. So a change in the barrier for electrons between insulators was no better than predicting none.", "caveats": ["By our own rule, a cell is partly crystallised if its cations' strongest Bragg peak is over half a perfect crystal's. Glassy ones have 0.15 to 0.4 of it, and some lie between.", "The hybrid's gaps of these glasses can miss those of real films by about 2 eV either way. Silica's is 9.9 eV against a measured 8.9 (Afanas'ev and Stesmans, 2000), and MgO's barriers on GaN are 2.3 eV for holes and 0.1 for electrons, against a measured 1.2 and 2.8 (Supardan and colleagues, 2019)."], "quench_ps": 13.8, "partly_crystallised": true, "strongest_bragg_peak_of_the_cations": 0.699, "barriers_ev": {"electrons": 0.293, "holes": 1.864}, "r2scan_gap_at_one_k_point_ev": 1.814, "largest_force_left_ev_angstrom": 0.1, "structure_from_learned_potential": {"lattice_angstrom": [[9.228, 5.328, 0.0], [-9.228, 5.328, 0.0], [0.0, 0.0, 45.534]], "sites_fractional": [["Si", 0.9993, 0.5049, 0.6035], ["Si", 0.1668, 0.8351, 0.6035], ["Si", 0.0036, 0.9992, 0.603], ["Si", 0.1659, 0.3336, 0.5923], ["Si", 0.3268, 0.6633, 0.6026], ["Si", 0.3394, 0.1732, 0.6024], ["Si", 0.4945, 0.498, 0.6022], ["Si", 0.6644, 0.8329, 0.5936], ["Si", 0.503, 0.0074, 0.6046], ["Si", 0.6669, 0.3431, 0.6042], ["Si", 0.8342, 0.6694, 0.6043], ["Si", 0.835, 0.1674, 0.6049], ["C", 0.1655, 0.6687, 0.5882], ["C", 0.3346, 0.0025, 0.5891], ["C", 0.1671, 0.1664, 0.5877], ["C", 0.3322, 0.5015, 0.5866], ["C", 0.4971, 0.8343, 0.589], ["C", 0.501, 0.3372, 0.5875], ["C", 0.6652, 0.6656, 0.5885], ["C", 0.8347, 0.0006, 0.589], ["C", 0.6704, 0.1724, 0.5901], ["C", 0.8343, 0.5046, 0.5886], ["C", 0.9998, 0.8339, 0.5885], ["C", 0.9984, 0.3349, 0.5887], ["Si", 0.1658, 0.6674, 0.5471], ["Si", 0.334, 0.0006, 0.5475], ["Si", 0.1672, 0.1655, 0.5458], ["Si", 0.3337, 0.5007, 0.5453], ["Si", 0.4984, 0.834, 0.5464], ["Si", 0.5007, 0.3336, 0.5467], ["Si", 0.6671, 0.6655, 0.5462], ["Si", 0.834, 0.0006, 0.5464], ["Si", 0.667, 0.1682, 0.548], ["Si", 0.8337, 0.5013, 0.5474], ["Si", 0.0, 0.8326, 0.5472], ["Si", 0.9983, 0.334, 0.5462], ["C", 0.1667, 0.5, 0.5328], ["C", 0.3333, 0.8333, 0.5328], ["C", 0.1667, 1.0, 0.5328], ["C", 0.3333, 0.3333, 0.5328], ["C", 0.5, 0.6667, 0.5328], ["C", 0.5, 0.1667, 0.5328], ["C", 0.6667, 0.5, 0.5328], ["C", 0.8333, 0.8333, 0.5328], ["C", 0.6667, 1.0, 0.5328], ["C", 0.8333, 0.3333, 0.5328], ["C", 0.0, 0.6667, 0.5328], ["C", 0.0, 0.1667, 0.5328], ["Si", 0.1667, 0.5, 0.4913], ["Si", 0.3333, 0.8333, 0.4913], ["Si", 0.1667, 1.0, 0.4913], ["Si", 0.3333, 0.3333, 0.4913], ["Si", 0.5, 0.6667, 0.4913], ["Si", 0.5, 0.1667, 0.4913], ["Si", 0.6667, 0.5, 0.4913], ["Si", 0.8333, 0.8333, 0.4913], ["Si", 0.6667, 1.0, 0.4913], ["Si", 0.8333, 0.3333, 0.4913], ["Si", 0.0, 0.6667, 0.4913], ["Si", 0.0, 0.1667, 0.4913], ["C", 0.1667, 0.6667, 0.4774], ["C", 0.3333, 0.0, 0.4774], ["C", 0.1667, 0.1667, 0.4774], ["C", 0.3333, 0.5, 0.4774], ["C", 0.5, 0.8333, 0.4774], ["C", 0.5, 0.3333, 0.4774], ["C", 0.6667, 0.6667, 0.4774], ["C", 0.8333, 0.0, 0.4774], ["C", 0.6667, 0.1667, 0.4774], ["C", 0.8333, 0.5, 0.4774], ["C", 0.0, 0.8333, 0.4774], ["C", 0.0, 0.3333, 0.4774], ["Si", 0.1667, 0.6667, 0.4359], ["Si", 0.3333, 0.0, 0.4359], ["Si", 0.1667, 0.1667, 0.4359], ["Si", 0.3333, 0.5, 0.4359], ["Si", 0.5, 0.8333, 0.4359], ["Si", 0.5, 0.3333, 0.4359], ["Si", 0.6667, 0.6667, 0.4359], ["Si", 0.8333, 0.0, 0.4359], ["Si", 0.6667, 0.1667, 0.4359], ["Si", 0.8333, 0.5, 0.4359], ["Si", 0.0, 0.8333, 0.4359], ["Si", 0.0, 0.3333, 0.4359], ["C", 1.0, 0.5, 0.4222], ["C", 0.1667, 0.8333, 0.4222], ["C", 0.0, 0.0, 0.4222], ["C", 0.1667, 0.3333, 0.4222], ["C", 0.3333, 0.6667, 0.4222], ["C", 0.3333, 0.1667, 0.4222], ["C", 0.5, 0.5, 0.4222], ["C", 0.6667, 0.8333, 0.4222], ["C", 0.5, 1.0, 0.4222], ["C", 0.6667, 0.3333, 0.4222], ["C", 0.8333, 0.6667, 0.4222], ["C", 0.8333, 0.1667, 0.4222], ["Si", 1.0, 0.5, 0.3807], ["Si", 0.1667, 0.8333, 0.3807], ["Si", 0.0, 0.0, 0.3807], ["Si", 0.1667, 0.3333, 0.3807], ["Si", 0.3333, 0.6667, 0.3807], ["Si", 0.3333, 0.1667, 0.3807], ["Si", 0.5, 0.5, 0.3807], ["Si", 0.6667, 0.8333, 0.3807], ["Si", 0.5, 1.0, 0.3807], ["Si", 0.6667, 0.3333, 0.3807], ["Si", 0.8333, 0.6667, 0.3807], ["Si", 0.8333, 0.1667, 0.3807], ["C", 0.1667, 0.6667, 0.3668], ["C", 0.3333, 0.0, 0.3668], ["C", 0.1667, 0.1667, 0.3668], ["C", 0.3333, 0.5, 0.3668], ["C", 0.5, 0.8333, 0.3668], ["C", 0.5, 0.3333, 0.3668], ["C", 0.6667, 0.6667, 0.3668], ["C", 0.8333, 0.0, 0.3668], ["C", 0.6667, 0.1667, 0.3668], ["C", 0.8333, 0.5, 0.3668], ["C", 0.0, 0.8333, 0.3668], ["C", 0.0, 0.3333, 0.3668], ["H", 0.1667, 0.6667, 0.3433], ["H", 0.3333, 0.0, 0.3433], ["H", 0.1667, 0.1667, 0.3433], ["H", 0.3333, 0.5, 0.3433], ["H", 0.5, 0.8333, 0.3433], ["H", 0.5, 0.3333, 0.3433], ["H", 0.6667, 0.6667, 0.3433], ["H", 0.8333, 0.0, 0.3433], ["H", 0.6667, 0.1667, 0.3433], ["H", 0.8333, 0.5, 0.3433], ["H", 0.0, 0.8333, 0.3433], ["H", 0.0, 0.3333, 0.3433], ["Si", 0.997, 0.5006, 0.9988], ["Si", 0.1676, 0.8324, 0.0002], ["Si", 0.0024, 0.0039, 0.9984], ["Si", 0.1657, 0.3359, 0.9972], ["Si", 0.3319, 0.6653, 0.0002], ["Si", 0.3365, 0.1654, 0.998], ["Si", 0.4972, 0.4983, 0.9988], ["Si", 0.6659, 0.829, 0.9993], ["Si", 0.5027, 0.9942, 0.9987], ["Si", 0.6683, 0.3328, 0.9994], ["Si", 0.8316, 0.6648, 0.0023], ["Si", 0.8344, 0.1656, 0.0078], ["C", 0.1644, 0.6646, 0.0139], ["C", 0.3371, 0.9993, 0.013], ["C", 0.1692, 0.1696, 0.012], ["C", 0.331, 0.4979, 0.0132], ["C", 0.5008, 0.8311, 0.0139], ["C", 0.5008, 0.3323, 0.013], ["C", 0.6638, 0.6641, 0.0144], ["C", 0.8337, 0.9977, 0.0139], ["C", 0.6654, 0.1643, 0.0137], ["C", 0.8325, 0.4976, 0.0145], ["C", 0.001, 0.8359, 0.0137], ["C", 0.001, 0.3349, 0.0137], ["Si", 0.166, 0.6664, 0.0551], ["Si", 0.334, 0.9998, 0.0547], ["Si", 0.1678, 0.1676, 0.0542], ["Si", 0.333, 0.4992, 0.0547], ["Si", 0.4997, 0.8326, 0.0551], ["Si", 0.5, 0.3335, 0.0546], ["Si", 0.6652, 0.6657, 0.0553], ["Si", 0.8335, 0.9987, 0.0559], ["Si", 0.6654, 0.1662, 0.0559], ["Si", 0.8332, 0.4996, 0.0555], ["Si", 0.0008, 0.8344, 0.0551], ["Si", 0.0013, 0.3346, 0.0558], ["C", 0.1667, 0.5, 0.069], ["C", 0.3333, 0.8333, 0.069], ["C", 0.1667, 1.0, 0.069], ["C", 0.3333, 0.3333, 0.069], ["C", 0.5, 0.6667, 0.069], ["C", 0.5, 0.1667, 0.069], ["C", 0.6667, 0.5, 0.069], ["C", 0.8333, 0.8333, 0.069], ["C", 0.6667, 1.0, 0.069], ["C", 0.8333, 0.3333, 0.069], ["C", 0.0, 0.6667, 0.069], ["C", 0.0, 0.1667, 0.069], ["Si", 0.1667, 0.5, 0.1106], ["Si", 0.3333, 0.8333, 0.1106], ["Si", 0.1667, 1.0, 0.1106], ["Si", 0.3333, 0.3333, 0.1106], ["Si", 0.5, 0.6667, 0.1106], ["Si", 0.5, 0.1667, 0.1106], ["Si", 0.6667, 0.5, 0.1106], ["Si", 0.8333, 0.8333, 0.1106], ["Si", 0.6667, 1.0, 0.1106], ["Si", 0.8333, 0.3333, 0.1106], ["Si", 0.0, 0.6667, 0.1106], ["Si", 0.0, 0.1667, 0.1106], ["C", 0.1667, 0.6667, 0.1244], ["C", 0.3333, 0.0, 0.1244], ["C", 0.1667, 0.1667, 0.1244], ["C", 0.3333, 0.5, 0.1244], ["C", 0.5, 0.8333, 0.1244], ["C", 0.5, 0.3333, 0.1244], ["C", 0.6667, 0.6667, 0.1244], ["C", 0.8333, 0.0, 0.1244], ["C", 0.6667, 0.1667, 0.1244], ["C", 0.8333, 0.5, 0.1244], ["C", 0.0, 0.8333, 0.1244], ["C", 0.0, 0.3333, 0.1244], ["Si", 0.1667, 0.6667, 0.1659], ["Si", 0.3333, 0.0, 0.1659], ["Si", 0.1667, 0.1667, 0.1659], ["Si", 0.3333, 0.5, 0.1659], ["Si", 0.5, 0.8333, 0.1659], ["Si", 0.5, 0.3333, 0.1659], ["Si", 0.6667, 0.6667, 0.1659], ["Si", 0.8333, 0.0, 0.1659], ["Si", 0.6667, 0.1667, 0.1659], ["Si", 0.8333, 0.5, 0.1659], ["Si", 0.0, 0.8333, 0.1659], ["Si", 0.0, 0.3333, 0.1659], ["C", 1.0, 0.5, 0.1796], ["C", 0.1667, 0.8333, 0.1796], ["C", 0.0, 0.0, 0.1796], ["C", 0.1667, 0.3333, 0.1796], ["C", 0.3333, 0.6667, 0.1796], ["C", 0.3333, 0.1667, 0.1796], ["C", 0.5, 0.5, 0.1796], ["C", 0.6667, 0.8333, 0.1796], ["C", 0.5, 1.0, 0.1796], ["C", 0.6667, 0.3333, 0.1796], ["C", 0.8333, 0.6667, 0.1796], ["C", 0.8333, 0.1667, 0.1796], ["Si", 1.0, 0.5, 0.2212], ["Si", 0.1667, 0.8333, 0.2212], ["Si", 0.0, 0.0, 0.2212], ["Si", 0.1667, 0.3333, 0.2212], ["Si", 0.3333, 0.6667, 0.2212], ["Si", 0.3333, 0.1667, 0.2212], ["Si", 0.5, 0.5, 0.2212], ["Si", 0.6667, 0.8333, 0.2212], ["Si", 0.5, 1.0, 0.2212], ["Si", 0.6667, 0.3333, 0.2212], ["Si", 0.8333, 0.6667, 0.2212], ["Si", 0.8333, 0.1667, 0.2212], ["C", 0.1667, 0.6667, 0.235], ["C", 0.3333, 0.0, 0.235], ["C", 0.1667, 0.1667, 0.235], ["C", 0.3333, 0.5, 0.235], ["C", 0.5, 0.8333, 0.235], ["C", 0.5, 0.3333, 0.235], ["C", 0.6667, 0.6667, 0.235], ["C", 0.8333, 0.0, 0.235], ["C", 0.6667, 0.1667, 0.235], ["C", 0.8333, 0.5, 0.235], ["C", 0.0, 0.8333, 0.235], ["C", 0.0, 0.3333, 0.235], ["H", 0.1667, 0.6667, 0.2585], ["H", 0.3333, 0.0, 0.2585], ["H", 0.1667, 0.1667, 0.2585], ["H", 0.3333, 0.5, 0.2585], ["H", 0.5, 0.8333, 0.2585], ["H", 0.5, 0.3333, 0.2585], ["H", 0.6667, 0.6667, 0.2585], ["H", 0.8333, 0.0, 0.2585], ["H", 0.6667, 0.1667, 0.2585], ["H", 0.8333, 0.5, 0.2585], ["H", 0.0, 0.8333, 0.2585], ["H", 0.0, 0.3333, 0.2585], ["O", 0.0289, 0.6746, 0.7553], ["O", 0.2116, 0.3989, 0.8471], ["Y", 0.9967, 0.4437, 0.7451], ["O", 0.5192, 0.9926, 0.9626], ["O", 0.6652, 0.9667, 0.7939], ["Y", 0.2346, 0.3865, 0.7999], ["O", 0.3309, 0.6685, 0.9648], ["O", 0.4484, 0.5826, 0.6973], ["O", 0.8639, 0.0655, 0.8441], ["Y", 0.6785, 0.0281, 0.7454], ["Y", 0.2808, 0.0897, 0.8036], ["O", 0.6497, 0.9821, 0.7001], ["O", 0.405, 0.6178, 0.7996], ["O", 0.3383, 0.1853, 0.6374], ["O", 0.8285, 0.6587, 0.9671], ["O", 0.4772, 0.5018, 0.6367], ["Ba", 0.1722, 0.4035, 0.6681], ["O", 0.6082, 0.6634, 0.8487], ["Ba", 0.8327, 0.929, 0.6793], ["O", 0.8143, 0.6596, 0.6991], ["O", 0.1983, 0.4165, 0.7514], ["O", 0.021, 0.007, 0.638], ["O", 0.1678, 0.8344, 0.9644], ["O", 0.9843, 0.4124, 0.8955], ["Y", 0.9944, 0.656, 0.6723], ["O", 0.2187, 0.8527, 0.7974], ["O", 0.2786, 0.101, 0.7517], ["O", 0.7455, 0.2475, 0.8575], ["Ba", 0.7908, 0.187, 0.9347], ["O", 0.0234, 0.4969, 0.7003], ["O", 0.5095, 0.0074, 0.6397], ["O", 0.2854, 0.7741, 0.9114], ["Y", 0.8332, 0.4935, 0.8754], ["O", 0.3423, 0.159, 0.9623], ["Ba", 0.8526, 0.84, 0.8698], ["O", 0.5037, 0.098, 0.8203], ["O", 0.1581, 0.9598, 0.9075], ["O", 0.3155, 0.6438, 0.6371], ["Y", 0.5044, 0.2326, 0.8595], ["Y", 0.6001, 0.5078, 0.6745], ["O", 0.3667, 0.5604, 0.9077], ["Y", 0.3509, 0.9888, 0.9329], ["Y", 0.4287, 0.8445, 0.8004], ["O", 0.8744, 0.9282, 0.7487], ["Y", 0.7174, 0.279, 0.8024], ["O", 0.7642, 0.467, 0.7729], ["O", 0.5873, 0.5686, 0.7561], ["O", 0.1593, 0.8337, 0.6393], ["O", 0.018, 0.6913, 0.8529], ["Y", 0.5173, 0.3115, 0.7481], ["O", 0.1019, 0.1344, 0.6953], ["Ba", 0.2659, 0.2749, 0.9226], ["O", 0.9736, 0.4106, 0.8081], ["Y", 0.9856, 0.6456, 0.8053], ["O", 0.8423, 0.6562, 0.908], ["Y", 0.6245, 0.0078, 0.8606], ["Y", 0.9913, 0.8298, 0.9392], ["O", 0.6613, 0.3657, 0.6389], ["O", 0.6712, 0.8305, 0.9641], ["O", 0.8265, 0.674, 0.6398], ["O", 0.6765, 0.3262, 0.9638], ["Y", 0.4171, 0.6089, 0.7423], ["O", 0.6715, 0.9287, 0.9002], ["O", 0.175, 0.8556, 0.698], ["Y", 0.5062, 0.7734, 0.9312], ["O", 0.4091, 0.8181, 0.7491], ["O", 0.2676, 0.083, 0.8508], ["O", 0.4033, 0.8122, 0.8487], ["O", 0.7013, 0.4435, 0.8331], ["O", 0.9984, 0.502, 0.6388], ["Y", 0.8686, 0.9695, 0.7988], ["O", 0.0961, 0.1423, 0.7931], ["Y", 0.2381, 0.8735, 0.869], ["Y", 0.6134, 0.5605, 0.8073], ["O", 0.6052, 0.3755, 0.8972], ["O", 0.4169, 0.3345, 0.799], ["O", 0.1511, 0.3454, 0.9617], ["O", 0.5452, 0.3267, 0.7027], ["Y", 0.1604, 0.5522, 0.9298], ["O", 0.8494, 0.7534, 0.8013], ["O", 0.9, 0.2109, 0.7441], ["O", 0.4949, 0.4952, 0.963], ["Y", 0.1999, 0.0359, 0.6684], ["O", 0.9925, 0.493, 0.9634], ["O", 0.4706, 0.0543, 0.8888], ["Ba", 0.4032, 0.8149, 0.6783], ["Y", 0.3944, 0.6082, 0.8603], ["Y", 0.6665, 0.4942, 0.9377], ["O", 0.8568, 0.165, 0.6396], ["Y", 0.9764, 0.3008, 0.8518], ["O", 0.9947, 0.0076, 0.9629], ["Y", 0.0782, 0.15, 0.7416], ["Y", 0.8229, 0.6875, 0.7463], ["O", 0.6031, 0.1729, 0.7594], ["Y", 0.2314, 0.8731, 0.7443], ["Ba", 0.7142, 0.2303, 0.6767]]}, "structure_after_r2scan": {"lattice_angstrom": [[9.228, 5.328, 0.0], [-9.228, 5.328, 0.0], [0.0, 0.0, 45.534]], "sites_fractional": [["Si", 0.9994, 0.5032, 0.603], ["Si", 0.1663, 0.8333, 0.6034], ["Si", 0.0042, 0.9981, 0.6028], ["Si", 0.1667, 0.333, 0.5923], ["Si", 0.3258, 0.6609, 0.6028], ["Si", 0.3389, 0.1728, 0.6027], ["Si", 0.497, 0.4991, 0.6019], ["Si", 0.665, 0.8323, 0.5942], ["Si", 0.502, 0.0048, 0.6049], ["Si", 0.6671, 0.3418, 0.6042], ["Si", 0.8358, 0.6696, 0.6038], ["Si", 0.8358, 0.1663, 0.6046], ["C", 0.1657, 0.6677, 0.5881], ["C", 0.3345, 0.0019, 0.5894], ["C", 0.1674, 0.166, 0.5876], ["C", 0.3331, 0.5006, 0.5867], ["C", 0.497, 0.8327, 0.5893], ["C", 0.5011, 0.3363, 0.5877], ["C", 0.6667, 0.666, 0.5882], ["C", 0.8352, 0.9999, 0.5889], ["C", 0.6698, 0.1709, 0.5904], ["C", 0.8341, 0.5032, 0.5886], ["C", 0.0008, 0.8335, 0.5881], ["C", 0.999, 0.3339, 0.5884], ["Si", 0.1659, 0.6672, 0.5471], ["Si", 0.3341, 0.0007, 0.5477], ["Si", 0.1673, 0.1655, 0.5458], ["Si", 0.3336, 0.5003, 0.5454], ["Si", 0.4985, 0.8336, 0.5466], ["Si", 0.5006, 0.3333, 0.5469], ["Si", 0.6674, 0.6657, 0.5462], ["Si", 0.8337, 0.9999, 0.5464], ["Si", 0.6669, 0.1679, 0.5482], ["Si", 0.8338, 0.5012, 0.5474], ["Si", 0.0002, 0.8325, 0.5472], ["Si", 0.9986, 0.3339, 0.5461], ["C", 0.1667, 0.5, 0.5328], ["C", 0.3333, 0.8333, 0.5328], ["C", 0.1667, 1.0, 0.5328], ["C", 0.3333, 0.3333, 0.5328], ["C", 0.5, 0.6667, 0.5328], ["C", 0.5, 0.1667, 0.5328], ["C", 0.6667, 0.5, 0.5328], ["C", 0.8333, 0.8333, 0.5328], ["C", 0.6667, 1.0, 0.5328], ["C", 0.8333, 0.3333, 0.5328], ["C", 0.0, 0.6667, 0.5328], ["C", 0.0, 0.1667, 0.5328], ["Si", 0.1667, 0.5, 0.4913], ["Si", 0.3333, 0.8333, 0.4913], ["Si", 0.1667, 1.0, 0.4913], ["Si", 0.3333, 0.3333, 0.4913], ["Si", 0.5, 0.6667, 0.4913], ["Si", 0.5, 0.1667, 0.4913], ["Si", 0.6667, 0.5, 0.4913], ["Si", 0.8333, 0.8333, 0.4913], ["Si", 0.6667, 1.0, 0.4913], ["Si", 0.8333, 0.3333, 0.4913], ["Si", 0.0, 0.6667, 0.4913], ["Si", 0.0, 0.1667, 0.4913], ["C", 0.1667, 0.6667, 0.4774], ["C", 0.3333, 0.0, 0.4774], ["C", 0.1667, 0.1667, 0.4774], ["C", 0.3333, 0.5, 0.4774], ["C", 0.5, 0.8333, 0.4774], ["C", 0.5, 0.3333, 0.4774], ["C", 0.6667, 0.6667, 0.4774], ["C", 0.8333, 0.0, 0.4774], ["C", 0.6667, 0.1667, 0.4774], ["C", 0.8333, 0.5, 0.4774], ["C", 0.0, 0.8333, 0.4774], ["C", 0.0, 0.3333, 0.4774], ["Si", 0.1667, 0.6667, 0.4359], ["Si", 0.3333, 0.0, 0.4359], ["Si", 0.1667, 0.1667, 0.4359], ["Si", 0.3333, 0.5, 0.4359], ["Si", 0.5, 0.8333, 0.4359], ["Si", 0.5, 0.3333, 0.4359], ["Si", 0.6667, 0.6667, 0.4359], ["Si", 0.8333, 0.0, 0.4359], ["Si", 0.6667, 0.1667, 0.4359], ["Si", 0.8333, 0.5, 0.4359], ["Si", 0.0, 0.8333, 0.4359], ["Si", 0.0, 0.3333, 0.4359], ["C", 1.0, 0.5, 0.4222], ["C", 0.1667, 0.8333, 0.4222], ["C", 0.0, 0.0, 0.4222], ["C", 0.1667, 0.3333, 0.4222], ["C", 0.3333, 0.6667, 0.4222], ["C", 0.3333, 0.1667, 0.4222], ["C", 0.5, 0.5, 0.4222], ["C", 0.6667, 0.8333, 0.4222], ["C", 0.5, 1.0, 0.4222], ["C", 0.6667, 0.3333, 0.4222], ["C", 0.8333, 0.6667, 0.4222], ["C", 0.8333, 0.1667, 0.4222], ["Si", 1.0, 0.5, 0.3807], ["Si", 0.1667, 0.8333, 0.3807], ["Si", 0.0, 0.0, 0.3807], ["Si", 0.1667, 0.3333, 0.3807], ["Si", 0.3333, 0.6667, 0.3807], ["Si", 0.3333, 0.1667, 0.3807], ["Si", 0.5, 0.5, 0.3807], ["Si", 0.6667, 0.8333, 0.3807], ["Si", 0.5, 1.0, 0.3807], ["Si", 0.6667, 0.3333, 0.3807], ["Si", 0.8333, 0.6667, 0.3807], ["Si", 0.8333, 0.1667, 0.3807], ["C", 0.1667, 0.6667, 0.3668], ["C", 0.3333, 0.0, 0.3668], ["C", 0.1667, 0.1667, 0.3668], ["C", 0.3333, 0.5, 0.3668], ["C", 0.5, 0.8333, 0.3668], ["C", 0.5, 0.3333, 0.3668], ["C", 0.6667, 0.6667, 0.3668], ["C", 0.8333, 0.0, 0.3668], ["C", 0.6667, 0.1667, 0.3668], ["C", 0.8333, 0.5, 0.3668], ["C", 0.0, 0.8333, 0.3668], ["C", 0.0, 0.3333, 0.3668], ["H", 0.1667, 0.6667, 0.3433], ["H", 0.3333, 0.0, 0.3433], ["H", 0.1667, 0.1667, 0.3433], ["H", 0.3333, 0.5, 0.3433], ["H", 0.5, 0.8333, 0.3433], ["H", 0.5, 0.3333, 0.3433], ["H", 0.6667, 0.6667, 0.3433], ["H", 0.8333, 0.0, 0.3433], ["H", 0.6667, 0.1667, 0.3433], ["H", 0.8333, 0.5, 0.3433], ["H", 0.0, 0.8333, 0.3433], ["H", 0.0, 0.3333, 0.3433], ["Si", 0.9957, 0.4999, 0.9989], ["Si", 0.1649, 0.8302, 0.0003], ["Si", 0.0028, 0.0036, 0.9984], ["Si", 0.166, 0.3356, 0.9978], ["Si", 0.3316, 0.6654, 0.0004], ["Si", 0.3356, 0.1643, 0.998], ["Si", 0.4963, 0.4981, 0.9991], ["Si", 0.6649, 0.8281, 0.9991], ["Si", 0.502, 0.9938, 0.9987], ["Si", 0.6669, 0.3347, 0.9995], ["Si", 0.8299, 0.6637, 0.002], ["Si", 0.834, 0.1657, 0.0082], ["C", 0.1639, 0.664, 0.0138], ["C", 0.3355, 0.9978, 0.0128], ["C", 0.169, 0.1689, 0.0121], ["C", 0.3309, 0.4984, 0.0135], ["C", 0.5007, 0.8312, 0.0139], ["C", 0.4992, 0.3316, 0.0131], ["C", 0.6636, 0.664, 0.0143], ["C", 0.8332, 0.9977, 0.0133], ["C", 0.6654, 0.1651, 0.0131], ["C", 0.832, 0.4978, 0.0145], ["C", 0.9993, 0.8346, 0.0136], ["C", 1.0, 0.3341, 0.0136], ["Si", 0.1657, 0.6662, 0.055], ["Si", 0.3337, 0.9992, 0.0545], ["Si", 0.168, 0.1674, 0.0542], ["Si", 0.3331, 0.4992, 0.0548], ["Si", 0.4995, 0.8323, 0.055], ["Si", 0.4997, 0.3334, 0.0546], ["Si", 0.665, 0.6657, 0.0552], ["Si", 0.8334, 0.9987, 0.0558], ["Si", 0.6655, 0.1663, 0.0558], ["Si", 0.8331, 0.4998, 0.0553], ["Si", 0.0004, 0.834, 0.055], ["Si", 0.001, 0.3343, 0.0558], ["C", 0.1667, 0.5, 0.069], ["C", 0.3333, 0.8333, 0.069], ["C", 0.1667, 1.0, 0.069], ["C", 0.3333, 0.3333, 0.069], ["C", 0.5, 0.6667, 0.069], ["C", 0.5, 0.1667, 0.069], ["C", 0.6667, 0.5, 0.069], ["C", 0.8333, 0.8333, 0.069], ["C", 0.6667, 1.0, 0.069], ["C", 0.8333, 0.3333, 0.069], ["C", 0.0, 0.6667, 0.069], ["C", 0.0, 0.1667, 0.069], ["Si", 0.1667, 0.5, 0.1106], ["Si", 0.3333, 0.8333, 0.1106], ["Si", 0.1667, 1.0, 0.1106], ["Si", 0.3333, 0.3333, 0.1106], ["Si", 0.5, 0.6667, 0.1106], ["Si", 0.5, 0.1667, 0.1106], ["Si", 0.6667, 0.5, 0.1106], ["Si", 0.8333, 0.8333, 0.1106], ["Si", 0.6667, 1.0, 0.1106], ["Si", 0.8333, 0.3333, 0.1106], ["Si", 0.0, 0.6667, 0.1106], ["Si", 0.0, 0.1667, 0.1106], ["C", 0.1667, 0.6667, 0.1244], ["C", 0.3333, 0.0, 0.1244], ["C", 0.1667, 0.1667, 0.1244], ["C", 0.3333, 0.5, 0.1244], ["C", 0.5, 0.8333, 0.1244], ["C", 0.5, 0.3333, 0.1244], ["C", 0.6667, 0.6667, 0.1244], ["C", 0.8333, 0.0, 0.1244], ["C", 0.6667, 0.1667, 0.1244], ["C", 0.8333, 0.5, 0.1244], ["C", 0.0, 0.8333, 0.1244], ["C", 0.0, 0.3333, 0.1244], ["Si", 0.1667, 0.6667, 0.1659], ["Si", 0.3333, 0.0, 0.1659], ["Si", 0.1667, 0.1667, 0.1659], ["Si", 0.3333, 0.5, 0.1659], ["Si", 0.5, 0.8333, 0.1659], ["Si", 0.5, 0.3333, 0.1659], ["Si", 0.6667, 0.6667, 0.1659], ["Si", 0.8333, 0.0, 0.1659], ["Si", 0.6667, 0.1667, 0.1659], ["Si", 0.8333, 0.5, 0.1659], ["Si", 0.0, 0.8333, 0.1659], ["Si", 0.0, 0.3333, 0.1659], ["C", 1.0, 0.5, 0.1796], ["C", 0.1667, 0.8333, 0.1796], ["C", 0.0, 0.0, 0.1796], ["C", 0.1667, 0.3333, 0.1796], ["C", 0.3333, 0.6667, 0.1796], ["C", 0.3333, 0.1667, 0.1796], ["C", 0.5, 0.5, 0.1796], ["C", 0.6667, 0.8333, 0.1796], ["C", 0.5, 1.0, 0.1796], ["C", 0.6667, 0.3333, 0.1796], ["C", 0.8333, 0.6667, 0.1796], ["C", 0.8333, 0.1667, 0.1796], ["Si", 1.0, 0.5, 0.2212], ["Si", 0.1667, 0.8333, 0.2212], ["Si", 0.0, 0.0, 0.2212], ["Si", 0.1667, 0.3333, 0.2212], ["Si", 0.3333, 0.6667, 0.2212], ["Si", 0.3333, 0.1667, 0.2212], ["Si", 0.5, 0.5, 0.2212], ["Si", 0.6667, 0.8333, 0.2212], ["Si", 0.5, 1.0, 0.2212], ["Si", 0.6667, 0.3333, 0.2212], ["Si", 0.8333, 0.6667, 0.2212], ["Si", 0.8333, 0.1667, 0.2212], ["C", 0.1667, 0.6667, 0.235], ["C", 0.3333, 0.0, 0.235], ["C", 0.1667, 0.1667, 0.235], ["C", 0.3333, 0.5, 0.235], ["C", 0.5, 0.8333, 0.235], ["C", 0.5, 0.3333, 0.235], ["C", 0.6667, 0.6667, 0.235], ["C", 0.8333, 0.0, 0.235], ["C", 0.6667, 0.1667, 0.235], ["C", 0.8333, 0.5, 0.235], ["C", 0.0, 0.8333, 0.235], ["C", 0.0, 0.3333, 0.235], ["H", 0.1667, 0.6667, 0.2585], ["H", 0.3333, 0.0, 0.2585], ["H", 0.1667, 0.1667, 0.2585], ["H", 0.3333, 0.5, 0.2585], ["H", 0.5, 0.8333, 0.2585], ["H", 0.5, 0.3333, 0.2585], ["H", 0.6667, 0.6667, 0.2585], ["H", 0.8333, 0.0, 0.2585], ["H", 0.6667, 0.1667, 0.2585], ["H", 0.8333, 0.5, 0.2585], ["H", 0.0, 0.8333, 0.2585], ["H", 0.0, 0.3333, 0.2585], ["O", 0.0219, 0.6543, 0.7555], ["O", 0.2065, 0.3767, 0.8478], ["Y", 0.9733, 0.4207, 0.7464], ["O", 0.518, 0.9926, 0.9625], ["O", 0.6413, 0.902, 0.7903], ["Y", 0.2205, 0.3563, 0.8005], ["O", 0.3307, 0.6701, 0.9649], ["O", 0.4275, 0.5509, 0.6975], ["O", 0.849, 0.0544, 0.8394], ["Y", 0.6495, 0.9974, 0.7463], ["Y", 0.2909, 0.0744, 0.8026], ["O", 0.6536, 0.9732, 0.7003], ["O", 0.3879, 0.5855, 0.7972], ["O", 0.336, 0.1853, 0.6379], ["O", 0.8246, 0.6555, 0.9665], ["O", 0.4856, 0.5092, 0.6364], ["Ba", 0.1552, 0.3842, 0.6677], ["O", 0.5894, 0.6291, 0.8488], ["Ba", 0.8273, 0.908, 0.678], ["O", 0.7983, 0.6334, 0.6982], ["O", 0.1781, 0.38, 0.751], ["O", 0.0229, 0.005, 0.6378], ["O", 0.1599, 0.8283, 0.9643], ["O", 0.9923, 0.4163, 0.8945], ["Y", 0.9835, 0.6399, 0.6716], ["O", 0.2174, 0.8364, 0.7961], ["O", 0.2646, 0.0799, 0.7495], ["O", 0.7473, 0.2325, 0.8632], ["Ba", 0.7413, 0.1958, 0.9266], ["O", 0.9873, 0.457, 0.7004], ["O", 0.5065, 0.0008, 0.64], ["O", 0.2821, 0.7625, 0.9114], ["Y", 0.8414, 0.4915, 0.875], ["O", 0.3407, 0.1541, 0.9622], ["Ba", 0.8384, 0.8228, 0.8672], ["O", 0.5245, 0.0836, 0.8227], ["O", 0.1565, 0.9544, 0.9072], ["O", 0.3107, 0.6359, 0.6373], ["Y", 0.5182, 0.2214, 0.86], ["Y", 0.5828, 0.4814, 0.6748], ["O", 0.3668, 0.5463, 0.9091], ["Y", 0.3415, 0.9746, 0.9341], ["Y", 0.4144, 0.808, 0.7999], ["O", 0.8809, 0.9118, 0.7464], ["Y", 0.7238, 0.2525, 0.7984], ["O", 0.7578, 0.4191, 0.7647], ["O", 0.5819, 0.5435, 0.7552], ["O", 0.1579, 0.8284, 0.6392], ["O", 0.0181, 0.6935, 0.8525], ["Y", 0.5107, 0.2891, 0.7474], ["O", 0.0934, 0.1201, 0.6948], ["Ba", 0.2462, 0.2537, 0.924], ["O", 0.9763, 0.4091, 0.811], ["Y", 0.985, 0.6341, 0.8063], ["O", 0.8383, 0.6538, 0.9066], ["Y", 0.6197, 0.9904, 0.8587], ["Y", 0.9847, 0.8257, 0.9386], ["O", 0.6623, 0.363, 0.6391], ["O", 0.6701, 0.8273, 0.9638], ["O", 0.8319, 0.6759, 0.6393], ["O", 0.6708, 0.3326, 0.9637], ["Y", 0.4009, 0.5758, 0.7429], ["O", 0.6644, 0.8984, 0.8969], ["O", 0.1641, 0.8349, 0.6978], ["Y", 0.5051, 0.7651, 0.9311], ["O", 0.3938, 0.7853, 0.7468], ["O", 0.284, 0.0733, 0.8495], ["O", 0.3939, 0.7909, 0.8481], ["O", 0.7115, 0.4294, 0.8304], ["O", 0.9967, 0.4955, 0.6383], ["Y", 0.8621, 0.9516, 0.7954], ["O", 0.0972, 0.1144, 0.7931], ["Y", 0.2386, 0.8638, 0.8701], ["Y", 0.6018, 0.5399, 0.807], ["O", 0.6259, 0.3625, 0.8986], ["O", 0.413, 0.3153, 0.7966], ["O", 0.1533, 0.3471, 0.9623], ["O", 0.524, 0.2927, 0.7015], ["Y", 0.1585, 0.5402, 0.9316], ["O", 0.8368, 0.7278, 0.7989], ["O", 0.8524, 0.1893, 0.7613], ["O", 0.4927, 0.4955, 0.9634], ["Y", 0.1992, 0.0262, 0.6681], ["O", 0.9895, 0.4919, 0.9634], ["O", 0.4751, 0.0432, 0.891], ["Ba", 0.4004, 0.8022, 0.6785], ["Y", 0.382, 0.587, 0.8624], ["Y", 0.6603, 0.4976, 0.9369], ["O", 0.8591, 0.1628, 0.6392], ["Y", 0.9718, 0.2874, 0.8525], ["O", 0.0008, 0.0078, 0.9627], ["Y", 0.0864, 0.1277, 0.7414], ["Y", 0.8158, 0.664, 0.7453], ["O", 0.5456, 0.1146, 0.7626], ["Y", 0.2253, 0.854, 0.7441], ["Ba", 0.7104, 0.218, 0.6757]]}, "definitions": "The barrier for holes is the channel's valence edge less the insulator's, and that for electrons is the insulator's conduction edge less the channel's. By our own rule, the glass's valence edge passes over one filled level for every 20 anions, which in oxides usually puts it 0.2 to 0.7 eV under the highest, and with nitrogen can put it further. Its conduction edge passes over up to as many empty levels that are spread over fewer than ten atoms.", "run_times": ["r²SCAN and HSE06 on the channel's crystal (8 atoms): 8 s on 16 vCPUs (Intel Xeon).", "melt, quench and vibrations of the glass with PET-MAD, 6 runs (96 atoms): 862 to 2,388 s each on 4 vCPUs (AMD EPYC, Intel Xeon).", "r²SCAN relaxation of the glass in the DFT code, 6 runs (96 atoms): 106 to 555 s each on 16 vCPUs (AMD EPYC).", "levels of the glass in the DFT code, once with HSE06 and twice with dielectric-dependent PBE0, 6 runs (96 atoms): 224 to 591 s each on 16 vCPUs (AMD EPYC, Intel Xeon).", "melt and quench of the insulator on the channel with PET-MAD, 10 runs (264 atoms): 1,088 to 1,526 s each on 16 vCPUs (AMD EPYC).", "r²SCAN relaxation of the stack in the DFT code, 10 runs (360 atoms): 219 to 447 s each on 16 vCPUs (AMD EPYC)."]}